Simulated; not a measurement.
{"formula": "BaPtTaO6", "space_group": "P312", "property": "magnetic ordering temperature, exchange couplings and magnons", "method": {"name": "r²SCAN linear response, with a classical Monte Carlo", "program": "The DFT code and UppASD 6.0.2"}, "notes": ["These values belong to the calculated collinear order, which may well not be the real one, and another order would have others.", "The spins are turned slightly, with all the electrons free to relax, and the energy is mapped on E = −Σ J e·e over pairs of unit vectors, so a positive J favours parallel spins.", "The Curie–Weiss temperature is much rougher than an ordering temperature, and can have the wrong sign where couplings compete.", "A coupling's neighbours are the number of such pairs that an atom of its first site has, on average.", "The values leave out spin–orbit coupling.", "The remaining notes are on the crystal's structure and ground state.", "Without a U, r²SCAN can turn an insulating oxide or halide with moments into a metal.", "The magnetic orders were compared without spin–orbit coupling, which is strong on Pt, and can change which is lowest.", "r²SCAN can give a metal moments that are too large, or that the real one lacks, and can choose the wrong order."], "caution": "Some of these results are doubtful; see the notes after them.", "values": {"curie_temperature_K": 52, "mean_field_temperature_K": 89, "curie_weiss_temperature_K": 89, "model_keeps_the_order": true, "magnon_bandwidth_meV": 85, "spin_wave_stiffness_meV_Å2": 118, "exchange_stiffness_pJ_per_m": 0.33, "mean_spins_with_what_they_induce_μB": {"Pt": 1.0}, "chief_couplings": [{"pair": "Pt–Pt", "distance_Å": 5.31, "neighbours": 4, "J_meV": 5.08}, {"pair": "Pt–Pt", "distance_Å": 5.31, "neighbours": 2, "J_meV": 2.39}, {"pair": "Pt–Pt", "distance_Å": 5.76, "neighbours": 2, "J_meV": -0.18}, {"pair": "Pt–Pt", "distance_Å": 7.83, "neighbours": 4, "J_meV": 0.24}, {"pair": "Pt–Pt", "distance_Å": 7.83, "neighbours": 2, "J_meV": -0.15}, {"pair": "Pt–Pt", "distance_Å": 7.83, "neighbours": 6, "J_meV": 0.0}, {"pair": "Pt–Pt", "distance_Å": 9.2, "neighbours": 2, "J_meV": -0.74}, {"pair": "Pt–Pt", "distance_Å": 9.2, "neighbours": 4, "J_meV": -0.12}, {"pair": "Pt–Pt", "distance_Å": 10.62, "neighbours": 6, "J_meV": -0.17}]}, "structure": {"cell": {"a": 5.31, "c": 5.761}, "sites": [["Ba", "1a", 0, 0, 0], ["Pt", "1d", "1/3", "2/3", 0.5], ["Ta", "1f", "2/3", "1/3", 0.5], ["O", "6l", 0.3823, -0.0009, 0.6915]], "relaxed_in": "r²SCAN", "starting_structure": "a calculated one from the Alexandria database"}, "ground_state": {"method": "r²SCAN", "program": "dft", "energy_above_hull_meV_per_atom": 113, "magnetic_order": "ferromagnetic", "kind_of_order_is_decided_in_this_method": false}, "notes_on_the_results": {"notes": ["An oxide or a halide without a gap is often a false metal, whose couplings can be far from the real crystal's.", "In this calculation it is a metal. The moment on O (0.16 μB) counts as induced, and not as a spin. Induced moments are by Hirshfeld's partitioning.", "All of one atom's couplings add up to: Pt +23.0 meV. The model fades them out between 12 and 24 Å, and each sum is of the faded ones, though the chief couplings are given whole. Pairs that the crystal's symmetry relates have different couplings in this order, which no Heisenberg model on a rigid lattice would give. One cause may be that the order strains the cell, so that the pairs' lengths differ from those listed by up to 0.07 Å. The couplings are therefore averaged for all but the magnons, and then add up to: Pt +23.0 meV.", "In the model this order is stable against every small turn, so no spiral, canting or other order lies lower.", "Moments this small change their size as they turn, which the model leaves out, so the temperatures may be wrong by a factor of two or more.", "The magnons are from linear spin-wave theory without anisotropy. Their stiffness is the geometric mean of three principal values that run from 26 to 290 meV Å². The higher magnons would be broadened by the electrons' spin flips. The model holds these small moments at a fixed size, so its magnons may be far off.", "The response is on a k-mesh of 768 points, with a smearing of 0.1 eV. The DFT code warned that this smearing is too wide for a gap on that mesh, so the couplings may be far from those at 0 K.", "A metal's distant couplings converge slowly. In our test on 142 metals of up to 16 atoms, by the force theorem, a k-mesh 1.5 times as fine, with the couplings faded out by 36 Å, changed the mean-field temperature by a median 1%. It changed those stiffnesses and magnon speeds that we would give as values by a median 3%, and one in ten by over 14%, and it reversed the order's stability against small turns in 9 of the metals.", "The remaining notes are on the crystal's structure and ground state.", "The magnetic order is undecided, since the lowest states are too close to rank with confidence.", "A distortion to a lower symmetry strains the crystal by up to 1.0% and shifts atoms by up to 0.04 Å, which is averaged out in the structure that is given.", "Spin–orbit coupling takes the ground state's density of states at the Fermi level from 0.15 to 0.25 per eV per atom."]}, "run_times": {"this_property": ["r²SCAN single point (9 atoms, 5×5×5 k-mesh, spin-polarised, light settings): 17 s on 4 vCPUs (AMD EPYC).", "r²SCAN single point with exchange couplings (9 atoms, 768 k-points, spin-polarised): 9.6 min on 8 vCPUs (Intel Xeon).", "UppASD, classical Heisenberg Monte Carlo temperature scan with the model's ground state and spin waves (1 spin and 206 couplings per cell, supercells of some thousands of spins): 3.0 min on 2 vCPUs (AMD EPYC).", "Together these used 84 vCPU-minutes."]}}